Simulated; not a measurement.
{"formula": "Zr3AgO", "space_group": "Cmcm", "property": "orbital make-up of the electronic states", "method": {"name": "r²SCAN, with Löwdin's projections of the states", "program": "our DFT code", "known_error": "In our tests on 61 crystals, our DFT code and VASP agreed within 0.05 eV on a centre and 1 point on a share nine times in ten, but another choice of orbitals often changes a share by 10 to 60% of itself, and typically moves a centre by 0.1 eV, or by 0.3 for an early metal's d and 0.7 for a metal's p."}, "notes": ["Our DFT code projects the states on free atoms' orbitals, made orthogonal by Löwdin's method, and our own script averages over energy, so counts and shares are approximate.", "A shell's centre is the mean energy of the middle 80% of its filled states, over all its element's atoms, and its marks are the means around their 10% and 90% points. Its count includes its share of the bonds, so a formally empty shell has one too.", "What a shell has below the lowest energy that is counted, as in the 2s bands of N, O and F, is left out, so its count can be short.", "Energies are from the Fermi level, and states are counted down to −12 eV. A shell may have gaps between its marks, so its centre is a mean and needn't be a level. Weight in a distant band can pull a mark far out, and the centre too.", "Densities of states are of both spins, and are converged to about 5%, except beside narrow peaks and in dips. Those at the Fermi level are averaged over about 0.1 eV, so beside a steep edge they take in its tail.", "The rest of the states lies in shells that aren't named, such as most elements' outer s, or in no orbital, as between the atoms. Most metals' empty p shells aren't projected on, so their neighbours' counts and shares take in part of that weight."], "values": {"filled_shells": {"Zr 4d": {"electrons_per_atom": 3.0, "centre_eV": -1.98, "lower_mark_eV": -6.6, "upper_mark_eV": -0.4}, "Ag 4d": {"electrons_per_atom": 9.6, "centre_eV": -5.54, "lower_mark_eV": -5.8, "upper_mark_eV": -5.0}, "O 2p": {"electrons_per_atom": 4.8, "centre_eV": -7.36, "lower_mark_eV": -7.8, "upper_mark_eV": -6.1}}, "states_at_the_fermi_level_per_eV_per_atom": 0.57, "mean_states_per_eV_per_atom_in_ranges_from_the_fermi_level": {"−1.5 to 0 eV": 0.72, "−0.3 to 0 eV": 0.61, "0 to 0.3 eV": 0.7, "0 to 1.5 eV": 0.72}, "shares_at_the_fermi_level_percent": {"Zr 4d": 83, "Ag 4d": 4, "O 2p": 1, "the rest": 13}, "states_at_the_fermi_level_per_eV_per_atom_of_its_element": {"Zr 4d": 0.78, "Ag 4d": 0.1, "O 2p": 0.031}}, "structure": {"cell": {"a": 3.38, "b": 11.487, "c": 9.071}, "sites": [["Zr", "4c", 0, 0.0446, 0.25], ["Zr", "8f", 0, 0.3742, 0.0447], ["Ag", "4c", 0, 0.7503, 0.25], ["O", "4a", 0, 0, 0]], "relaxed_in": "r²SCAN", "starting_structure": "a calculated one from the Alexandria database"}, "ground_state": {"method": "r²SCAN", "program": "our DFT code", "energy_above_hull_meV_per_atom": 48, "magnetic_order": "none"}, "notes_on_the_results": {"notes": ["Within 1.5 eV of the Fermi level the density of states, per eV and atom and averaged over about 0.1 eV, is highest (1.06) at −1.05 eV. It stays above half of that from −2.23 to +0.72 eV, which reaches beyond those 1.5 eV. Within 1.5 eV of the Fermi level it is lowest (0.53) at +0.75 eV."]}, "run_times": {"this_property": ["Our DFT code, r²SCAN single point with density of states (10 atoms, 484 k-points, 3,200-point k-mesh for the density of states): 33 s on 16 vCPUs (AMD EPYC)."]}}